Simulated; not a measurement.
{"formula": "Cs2CuNbSe4", "space_group": "Fddd", "property": "relaxed structure and ground state", "method": {"name": "optB86b-vdW", "program": "VASP 6.6.1", "in_general": "The crystal is relaxed with density functional theory in VASP, a plane-wave PAW code, using optB86b-vdW, a nonlocal van der Waals functional, with spin. DFT starts from a learned potential's guess (PET-MAD or PET-OMat) where that lies near the starting structure, and from the starting structure too where the guess goes far. A few collinear magnetic orders are tried wherever a moment survives, and the relaxation keeps the starting symmetry unless such an order lowers it. All this is at 0 K, for perfectly ordered crystals, without zero-point energy, spin–orbit coupling or a Hubbard U. VASP gives the energies, forces and stresses, and our own optimiser moves the atoms and the cell, with the stress corrected for the finite cutoff."}, "values": {"volume_Å3_per_atom": 32.79, "density_g_per_cm3": 4.67, "formation_energy_eV_per_atom": -1.007, "band_gap_eV": 1.66, "least_direct_gap_eV": 2.0, "magnetic_order": "none"}, "structure": {"origin_choice": 2, "cell": {"a": 5.786, "b": 14.404, "c": 25.184}, "sites": [["Cs", "16g", 0.125, 0.125, 0.4459], ["Cu", "8a", 0.125, 0.125, 0.125], ["Nb", "8b", 0.125, 0.125, 0.625], ["Se", "32h", 0.121, 0.2786, 0.9302]], "relaxed_in": "optB86b-vdW", "starting_structure": "a measured one from the Crystallography Open Database", "before_relaxation": {"space_group": "Fddd", "origin_choice": 2, "cell": {"a": 5.804, "b": 14.486, "c": 25.418}, "sites": [["Cs", "16g", 0.125, 0.125, 0.4469], ["Cu", "8a", 0.125, 0.125, 0.125], ["Nb", "8b", 0.125, 0.125, 0.625], ["Se", "32h", 0.1181, 0.2796, 0.9292]]}}, "measured": ["Measured at 293 K: a = 5.804 Å, b = 14.486 Å and c = 25.418 Å (Rumpf et al., European Journal of Solid State and Inorganic Chemistry 34, 1187, 1997; COD 4030903). The relaxed volume is 1.8% smaller. In the measured cell, the relaxed fractional coordinates put every atom within 0.04 Å of its measured place."], "notes_on_the_results": {"notes": ["Relaxed Cs₂CuNbSe₄: space group Fddd, 16 atoms in the primitive cell, 32.79 Å³ per atom, 4.67 g/cm³", "Neighbours: Cs has 8 Se at 3.64 to 3.87 Å. Cu has 4 Se at 2.45 Å and 2 Nb at 2.89 Å [CuSe₄ tetrahedron]. Nb has 4 Se at 2.43 Å and 2 Cu at 2.89 Å [NbSe₄ tetrahedron]. Se has 1 Nb at 2.43 Å, 1 Cu at 2.45 Å (Nb–Se–Cu 73°) and 4 Cs at 3.64 to 3.87 Å.", "Formation energy: −1.007 eV per atom, from bcc Cs (space group Im-3m), fcc Cu (space group Fm-3m), bcc Nb (space group Im-3m) and trigonal Se (space group P3_121).", "Magnetism: no moments survive from a start with parallel spins.", "Band gap (optB86b-vdW): 1.66 eV, indirect, from a point near k = (0.6, 0, 0) to Γ. The least direct gap is 2.00 eV, at a point near k = (0.47, 0, 0). Here k is in the reciprocal axes of the conventional cell."]}, "run_times": {"this_calculation": ["VASP, optB86b-vdW single point, 2 runs (16 atoms): 87 s (15 k-points, spin-polarised, light settings) and 1.9 min (40 k-points) on 32 vCPUs.", "The learned potential PET-OMat, finite-difference Hessian to precondition DFT's relaxation (16 atoms): 12 s on 4 vCPUs (AMD EPYC).", "VASP, optB86b-vdW relaxation (16 atoms, 15 k-points, 4 steps): 6.1 min on 32 vCPUs (AMD EPYC).", "VASP, optB86b-vdW single point with band energies (16 atoms, 20 k-points, bands at 102 k-points): 5.8 min on 32 vCPUs (AMD EPYC).", "Together these used 8.1 vCPU-hours."]}}